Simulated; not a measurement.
{"formula": "ZrNbCu2Ge4", "space_group": "P4mm", "property": "relaxed structure and formation energy", "method": {"name": "r²SCAN", "program": "dft", "known_error": "On alloys and other crystals with few anions or none in our tests, it missed measured formation enthalpies by 0.05 eV per atom and volumes by 1.5% on average. Its competing phases and elements may have used any of our builds. Put on one zero, their energies agreed within 0.13 meV per atom in nine of ten, but about one magnetic run in fifty ended in another state."}, "notes": ["A learned potential took the relaxation's first steps, and DFT finished it. No distortion of lower symmetry was looked for, except any that an order of spins or orbitals brings, so the crystal may be unstable against one.", "The hull is built from a list of measured and predicted phases of these elements, in the same method. Most of those were relaxed by a learned potential and then loosely by DFT, which in a few left the potential's cell as it was.", "In our tests the cohesive energies of 22 transition metals missed by 0.4 eV per atom on average, and a compound carries its elements' errors in proportion.", "The states at the Fermi level are averaged over about 0.1 eV.", "A label such as Ge1 counts that element's sites, in the structure's order.", "Our list of phases has no other structure of this formula, so none was compared."], "values": {"formation_energy_eV_per_atom": -0.399, "energy_above_hull_meV_per_atom": 0, "cohesive_energy_eV_per_atom": 4.83, "band_gap_eV": 0.0, "states_at_fermi_level_per_eV_per_atom": 0.18, "unenhanced_sommerfeld_coefficient_mJ_per_K2_per_mol_of_atoms": 0.43, "density_g_per_cm3": 7.91, "volume_Å3_per_atom": 15.79, "magnetic_order": "none", "dimensions_of_bonding": 3, "is_polar": true, "nearest_neighbours_Å": {"Cu–Ge": 2.46, "Ge–Ge": 2.63, "Nb–Ge": 2.75, "Zr–Ge": 2.77}, "neighbours": {"Zr": "8 Ge (4 at 2.77 and 4 at 2.87 Å) and 4 Cu at 3.10 Å [distorted cuboctahedron]", "Nb": "8 Ge (4 at 2.75 and 4 at 2.77 Å) and 4 Cu at 3.04 Å [distorted cuboctahedron]", "Cu": "4 Ge at 2.46 Å, 4 Cu at 2.63 Å, 2 Nb at 3.04 Å and 2 Zr at 3.10 Å [cuboctahedron]", "Ge1": "4 Cu at 2.46 Å and 4 Nb at 2.75 Å", "Ge2": "4 Cu at 2.46 Å and 4 Zr at 2.77 Å", "Ge3": "4 Ge at 2.63 Å, 2 Nb at 2.77 Å and 2 Zr at 2.87 Å"}, "shortest_distances_of_other_pairs_Å": {"Zr–Zr": 3.72, "Nb–Nb": 3.72}, "lowest_mixture_of_other_formulas": [{"formula": "NbCuGe2", "space_group": "P4/nmm", "share_of_atoms": 0.5, "formation_energy_eV_per_atom": -0.281, "structure_is_from": "Alexandria"}, {"formula": "ZrCuGe2", "space_group": "P4/nmm", "share_of_atoms": 0.5, "formation_energy_eV_per_atom": -0.508, "structure_is_from": "the Materials Project"}], "energy_above_that_mixture_meV_per_atom": -5}, "structure": {"cell": {"a": 3.719, "c": 9.132}, "sites": [["Zr", "1a", 0, 0, 0], ["Nb", "1b", 0.5, 0.5, 0.4649], ["Cu", "2c", 0.5, 0, 0.7289], ["Ge", "1a", 0, 0, 0.553], ["Ge", "1b", 0.5, 0.5, 0.9053], ["Ge", "2c", 0.5, 0, 0.2398]], "relaxed_in": "r²SCAN", "before_relaxation": {"source": "a calculated one from the Open Quantum Materials Database", "space_group": "P4mm", "cell": {"a": 3.755, "c": 9.182}, "sites": [["Zr", "1a", 0, 0, 0], ["Nb", "1b", 0.5, 0.5, 0.4659], ["Cu", "2c", 0.5, 0, 0.7333], ["Ge", "1a", 0, 0, 0.5534], ["Ge", "1b", 0.5, 0.5, 0.9133], ["Ge", "2c", 0.5, 0, 0.2422]]}}, "notes_on_the_results": {"notes": ["The formation energy is relative to ω-Zr (lower in r²SCAN than its usual form), bcc Nb, fcc Cu and diamond Ge.", "No lower state came from starting with parallel or opposed spins."]}, "run_times": {"relaxation_and_ground_state": ["The learned potential PET-MAD, first guess at the structure, which DFT may not use (8 atoms): 16 s on 4 vCPUs (AMD EPYC).", "r²SCAN single point, 9 runs: from 10 s (8 atoms, 72 k-points, spin-polarised) to 40 s (16 atoms, 128 k-points, spin-polarised, light settings) on 4 vCPUs (AMD EPYC), summing to 3.2 min.", "r²SCAN single point (16 atoms, 128 k-points, spin-polarised, light settings): 17 s on 16 vCPUs (AMD EPYC).", "r²SCAN relaxation (8 atoms, 294 k-points, 7 steps): 20 s on 4 vCPUs (AMD EPYC).", "r²SCAN single point with band energies (8 atoms, 384 k-points, bands at 178 k-points): 34 s on 4 vCPUs (AMD EPYC).", "Together these used 22 vCPU-minutes."]}}